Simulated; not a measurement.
{"formula": "AgNiO2", "space_group": "R-3m", "property": "surface energy and work function", "of": {"face": "(1 0 -1 1)", "terminations": ["half a plane of O, with Ag at 0.29 Å beneath it as cut", "half a plane of O, with Ni at 0.97 Å beneath it as cut"]}, "method": {"name": "r²SCAN on a slab", "program": "dft", "known_error": "In our r²SCAN tests on four faces of Fe and Ni, work functions were 0.25 to 1.0 eV too low, and Fe's mean surface energy matched measurement; other magnets' are untested."}, "notes": ["The slab was started in the crystal's magnetic order, and no other was tried at the face.", "The surface stress is rough: in our test on one face of a metal, it went from 0.8 to 1.9 N/m with the mesh and the thickness.", "The moments are sizes, for each element's outermost atoms, however deep those lie. Each is within a sphere whose radius is about 0.4 of its atom's shortest bond, so a change in that bond at the face changes the value by that alone.", "The cut leaves half of one plane on each side, and a face that ends in a whole plane can have very different values.", "The cut breaks 13.9 Ni–O (1.95 Å), 11.1 Ag–Ag (2.92 Å) and 2.8 Ag–O (2.08 Å) bonds per nm², for the two new faces together.", "The slab's two sides differ, so its energy and stress are their means, and any pair of numbers is in the order of the terminations.", "The slab's atoms weren't shaken in DFT, so any distortion that orders the orbitals at the face may have been missed. In our tests with a U on six faces whose ions have a choice of orbitals, shaking lowered two surface energies, by 12 and 23%.", "The slab is bare and stoichiometric. A learned potential (PET-OMat) chose its cut and starting positions, from which r²SCAN relaxed it, with its middle held. A reconstruction may have been missed, and no other thickness was tried.", "The remaining notes are on the crystal's structure and ground state.", "Without a U, r²SCAN can turn an insulating oxide or halide with moments into a metal.", "r²SCAN can give a metal moments that are too large, or that the real one lacks, and can choose the wrong order."], "caution": "Some of these results are doubtful; see the notes after them.", "structure": {"cell": {"a": 2.923, "c": 18.343}, "sites": [["Ag", "3a", 0, 0, 0], ["Ni", "3b", 0, 0, 0.5], ["O", "6c", 0, 0, 0.1135]], "relaxed_in": "r²SCAN", "starting_structure": "a measured one from the Crystallography Open Database", "slab": {"atoms": 40, "thickness_A": 12.5, "surface_cell": {"a": 5.85, "b": 6.34, "gamma": 103.3}}}, "values": {"mean_surface_energy_J_per_m2": 1.47, "work_function_eV": [5.55, 5.41], "mean_tensile_surface_stress_averaged_over_directions_N_per_m": 1.4, "outer_atoms_move_out_from_slab_middle_A": [{"O": -0.22}, {"O": -0.05}], "moment_within_spheres_of_topmost_atoms_μB": [{"Ni": {"least": 0.16, "greatest": 0.84}}, {"Ni": 1.12}], "their_moment_within_spheres_in_the_crystal_μB": [{"Ni": 0.98}, {"Ni": 0.98}]}, "ground_state": {"method": "r²SCAN", "program": "dft", "energy_above_hull_meV_per_atom": 0, "magnetic_order": "ferromagnetic", "kind_of_order_is_decided_in_this_method": false}, "notes_on_the_results": {"notes": ["In r²SCAN+U (U = 2.4 eV on Ni) the crystal is a metal. Here it's relaxed and cut without the U, which our slabs keep only for closed shells, or for magnets with a clear gap. The slab's d or f electrons may still have settled in other orbitals than the crystal's, which isn't checked directly.", "Another cut of this face gives 1.47 J/m², as the mean of its two sides.", "Another cut of this face gives 1.43 J/m².", "The remaining notes are on the crystal's structure and ground state.", "The magnetic order is undecided, since the lowest states are too close to rank with confidence.", "The Ni ions lie on a symmetry axis and, by a rough count from the net moment, may have their d level partly filled, and no run started from a Jahn–Teller distortion that alternates from ion to ion. So r²SCAN could have missed a gap that needs such a distortion, or an order of the orbitals or charges."]}, "run_times": {"this_property": ["The learned potential PET-OMat, first guess at the structure, which DFT may not use (4 atoms): 7 s on 4 vCPUs (Intel Xeon).", "The learned potential PET-OMat, screening and relaxations of candidate slabs, 3 runs (at most 96 atoms): from 51 s (1 face) to 2.6 min (12 faces) on 16 vCPUs (AMD EPYC), summing to 4.5 min.", "r²SCAN relaxation in a fixed cell, 6 runs (spin-polarised, cell with vacuum): from 66 s (12 atoms, 169 k-points, 5 steps) to 5.7 min (40 atoms, 42 k-points, 7 steps) on 16 vCPUs (AMD EPYC), summing to 15 min.", "r²SCAN single point, 8 runs (spin-polarised): from 36 s (20 atoms, 171 k-points, cell with vacuum) to 5.4 min (40 atoms, 90 k-points, cell with vacuum) on 16 vCPUs (AMD EPYC), summing to 16 min.", "r²SCAN single point, 3 runs (4 atoms, spin-polarised): from 52 s (3,971 k-points) to 1.9 min (4,617 k-points) on 4 vCPUs (AMD EPYC), summing to 4.6 min.", "Together these used 9.8 vCPU-hours.", "These runs were for 6 cuts of its faces together."]}}